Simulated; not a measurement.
{"formula": "La4FeSn", "space_group": "Immm", "property": "relaxed structure and formation energy", "method": {"name": "r²SCAN", "program": "dft", "known_error": "On magnetic metals in our tests, it missed measured formation enthalpies by 0.08 eV per atom and volumes by 2% on average. Its competing phases and elements may have used any of our builds. Put on one zero, their energies agreed within 0.13 meV per atom in nine of ten, but about one magnetic run in fifty ended in another state."}, "notes": ["A learned potential took the relaxation's first steps, and DFT finished it. No distortion of lower symmetry was looked for, except any that an order of spins or orbitals brings, so the crystal may be unstable against one.", "The values with spin–orbit coupling rest on a further run, with no atom moved and the spins started along c. All the others leave it out.", "The hull is built from a list of measured and predicted phases of these elements, in the same method. Most of those were relaxed by a learned potential and then loosely by DFT, which in a few left the potential's cell as it was.", "In our tests the cohesive energies of 22 transition metals missed by 0.4 eV per atom on average, and a compound carries its elements' errors in proportion.", "The states at the Fermi level are averaged over about 0.1 eV.", "A label such as La1 counts that element's sites, in the structure's order.", "The formation energy is relative to double hcp La, ferromagnetic bcc Fe and grey Sn.", "Our list of phases has no other structure of this formula, so none was compared.", "r²SCAN puts the magnetic metals Cr, Fe and Co too low in energy beside many of their compounds, so one that has been made can seem unstable, most of all where that element is among its competing phases. In our tests, the formation energies of CoSb, Co₂P, Zr₂Co, HfCo₂, FeGe, FeSi and Cr₃Si lay about 0.1 to 0.2 eV per atom above measured ones, but those of Pt's alloys with Cr or Fe (CrPt₃, FePt, FePt₃ and Fe₃Pt) lay about as far below. r²SCAN puts grey tin, the reference for Sn, about 0.1 eV per atom too far below white tin, the metal (against the real difference in Mehl et al., arXiv:2010.07168). So a metal's formation energy can be about 0.1 eV too high for each Sn atom, as our fit to measured intermetallics also finds, with a wide scatter. That changes its energy above the hull only where elemental Sn is a competing phase.", "r²SCAN can give a metal moments that are too large, or that the real one lacks, and can choose the wrong order."], "caution": "Some of these results are doubtful; see the notes after them.", "structure": {"cell": {"a": 6.189, "b": 7.351, "c": 16.01}, "sites": [["La", "4g", 0, 0.2776, 0], ["La", "4i", 0, 0, 0.1921], ["La", "8l", 0, 0.2366, 0.3799], ["Fe", "4e", 0.3112, 0, 0], ["Sn", "4j", 0.5, 0, 0.3054]], "relaxed_in": "r²SCAN", "before_relaxation": {"source": "a calculated one from the Alexandria database", "space_group": "C2/m", "cell": {"a": 17.28, "b": 7.145, "c": 6.156, "beta": 108.91}, "sites": [["La", "4g", 0, 0.2395, 0], ["La", "4i", 0.3018, 0, 0.7924], ["La", "8j", 0.1181, 0.2478, 0.6069], ["Fe", "4i", 0.4611, 0, 0.6426], ["Sn", "4i", 0.1931, 0, 0.1974]]}}, "values": {"formation_energy_eV_per_atom": -0.282, "energy_above_hull_meV_per_atom": 89, "cohesive_energy_eV_per_atom": 4.22, "band_gap_eV": 0.0, "states_at_fermi_level_per_eV_per_atom": 0.85, "unenhanced_sommerfeld_coefficient_mJ_per_K2_per_mol_of_atoms": 2.01, "density_g_per_cm3": 6.66, "volume_Å3_per_atom": 30.35, "magnetic_order": "ferromagnetic", "kind_of_order_is_decided_in_this_method": false, "net_moment_μB_per_formula_unit": 1.54, "formation_energy_with_spin_orbit_eV_per_atom": -0.282, "band_gap_with_spin_orbit_eV": 0.0, "states_at_fermi_level_with_spin_orbit_per_eV_per_atom": 0.85, "dimensions_of_bonding": 3, "is_polar": false, "nearest_neighbours_Å": {"Fe–Fe": 2.34, "La–Fe": 2.81, "La–La": 3.27, "La–Sn": 3.52}, "neighbours": {"La1": "2 Fe at 2.81 Å (87° apart), 7 La (1 at 3.27, 4 at 3.65 and 2 at 3.69 Å) and 2 Sn at 3.52 Å", "La2": "8 La (2 at 3.47, 2 at 3.69 and 4 at 3.83 Å), 4 Sn (2 at 3.59 and 2 at 3.68 Å) and 2 Fe at 3.63 Å", "La3": "2 Fe at 2.97 Å (46° apart), 8 La at 3.47 to 3.87 Å and 3 Sn (1 at 3.54 and 2 at 3.75 Å)", "Fe": "1 Fe at 2.34 Å and 8 La (2 at 2.81, 4 at 2.97 and 2 at 3.63 Å)", "Sn": "12 La at 3.52 to 3.75 Å [anticuboctahedron]"}, "lowest_mixture_of_other_formulas": [{"formula": "La3Sn", "space_group": "Pm-3m", "share_of_atoms": 0.667, "formation_energy_eV_per_atom": -0.556, "structure_is_from": "the Materials Project"}, {"formula": "Fe", "share_of_atoms": 0.167}, {"formula": "La", "share_of_atoms": 0.167}], "energy_above_that_mixture_meV_per_atom": 89}, "notes_on_the_results": {"notes": ["The crystal's relaxation moved far from the starting structure.", "The crystal's relaxation began in space group C2/m with 12 atoms in the primitive cell, and ended within 0.03 Å of the higher symmetry of space group Immm.", "The magnetic order is undecided, since the lowest states are too close to rank with confidence."]}, "run_times": {"relaxation_and_ground_state": ["The learned potential PET-OMat, first guess at the structure, which DFT may not use (12 atoms): 13 s on 4 vCPUs (AMD EPYC).", "r²SCAN single point (12 atoms, 32 k-points, spin-polarised): 41 s on 4 vCPUs (AMD EPYC).", "r²SCAN single point, 33 runs: from 9 s (12 atoms, 135 k-points, light settings) to 2.3 min (24 atoms, 128 k-points, spin-polarised) on 16 vCPUs (AMD EPYC), summing to 27 min.", "r²SCAN relaxation, 10 runs (spin-polarised): from 55 s (12 atoms, 120 k-points, 5 steps) to 4.0 min (24 atoms, 64 k-points, 6 steps) on 16 vCPUs (AMD EPYC), summing to 19 min.", "r²SCAN single point with band energies (12 atoms, 243 k-points, bands at 164 k-points, spin-polarised): 79 s on 16 vCPUs (AMD EPYC).", "r²SCAN single point with density of states (12 atoms, 48 k-points, 384-point k-mesh for the density of states, spin-polarised): 42 s on 16 vCPUs (AMD EPYC).", "r²SCAN+SOC single point with density of states (12 atoms, 48 k-points, 384-point k-mesh for the density of states): 2.8 min on 16 vCPUs (AMD EPYC).", "Together these used 14 vCPU-hours."]}}